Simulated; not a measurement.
{"formula": "Mg12RhCu6", "space_group": "Im-3", "property": "Bader charges", "method": {"name": "r²SCAN, with Bader's analysis of the density", "program": "our DFT code", "known_error": "In our tests on over 100 crystals, our DFT code's and VASP's mean charges of an element differed by 0.01 e in the median, and by about 0.3 e at most, in perchlorates, where our DFT code's match a calculation with all the electrons."}, "notes": ["A Bader charge is not an oxidation state: in a salt it's usually smaller, and in an alloy it also counts how the atoms share the space.", "Our own script averages the atoms' charges, and gives any maximum of the density on a bond between two like atoms of a non-metal or metalloid to those atoms.", "Electrons between the atoms, as in an electride, count as an atom's unless the density has a maximum there."], "structure": {"cell": {"a": 8.706}, "sites": [["Mg", "24g", 0, 0.1773, 0.2769], ["Rh", "2a", 0, 0, 0], ["Cu", "12e", 0.1374, 0, 0.5]], "relaxed_in": "r²SCAN", "starting_structure": "a calculated one from the Alexandria database"}, "values": {"mean_charges_e": {"Mg": 1.44, "Rh": -5.87, "Cu": -1.9}, "mean_basin_volumes_Å3": {"Mg": 7.4, "Rh": 62.5, "Cu": 29.8}}, "ground_state": {"method": "r²SCAN", "program": "our DFT code", "energy_above_hull_meV_per_atom": 80, "magnetic_order": "none"}, "run_times": {"this_property": ["Our DFT code, r²SCAN single point with Bader charges (19 atoms, 256 k-points): 67 s on 4 vCPUs (Intel Xeon)."]}}